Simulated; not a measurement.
{"material": "Pbcn W₂C(111) on Pm-3m Ni₃Si(100)", "family": "joints between two conductors", "design": {"substrate": "Ni3Si", "film": "W2C", "fit": 1}, "method": "One abrupt interface between two stoichiometric slabs in vacuum, at 0 K, with the film strained to the substrate. Indices are on the axes of each space group's standard setting. Each crystal was relaxed beforehand in r²SCAN+rVV10 in VASP. The learned potential PET-MAD ranked its faces and endings, and with D3 chose the arrangement, and but for magnetic metals and some other magnets set the film's thinning and inner displacements and each slab's far face, which DFT holds as they are. r²SCAN+rVV10 in our DFT code (PAW, 480 eV, dipole correction) relaxed up to 6 Å on each side of the interface, and the same atoms of each slab alone, for up to three pairs of endings. The values are those of the pair with the highest work of separation less the cost of its two cuts, which is the potential's less what the bare slabs gain in DFT.", "check_against_measurements": {"summary": "The works were compared with published values for 30 pairs. The 6 pairs of solid elements, whose values rest on estimated surface energies, were 0.27 J/m² off (root mean square), but the 24 of a metal on a carbide, nitride or boride, mostly measured as liquid drops and then raised by 28% (the median by which the solid metals' calculated surface energies exceed their liquids' measured surface tensions), were 1.3 J/m² too high on average, and their differences hardly beat predicting none (1.15 against 1.26 J/m²). The work functions of 41 faces, nearly all of elements, were 0.31 eV off, and 0.11 eV too low on average. Works between other compounds, and the distance, are unchecked. About a fifth of the library was added after this comparison: most of its magnets, ordered alloys and semimetals, every crystal of over 24 atoms, and those with Pr, Nd or a noble gas.", "properties": {"work of separation": {"bar": "missed, with an error in a change of 1.18 J/m², against a bar of 0.45 and 1.44 for predicting no change", "least_change_taken_as_resolved": "1.45 J/m²"}, "contact potential": {"bar": "missed, with an error in a change of 0.41 eV, against a bar of 0.30 and 0.82 for predicting no change", "least_change_taken_as_resolved": "0.45 eV"}}}, "warnings": ["Nothing tests how far the two crystals would react in time, or whether this interface could be grown. Other faces, endings or oxygen contents can give very different values."], "substrate": {"formula": "Ni3Si", "space_group": "Pm-3m", "lattice_lengths_A": [3.458, 3.458, 3.458], "face": "(100)", "cells_in_the_ending": 1, "outer_planes_before_relaxing": "Ni₂, NiSi at 1.7 Å", "on_the_relaxed_bare_face": "each element's outermost atom lies at a depth of 0.0 Å for Ni and 1.6 Å for Si", "bare_work_function_eV": 5.04}, "film": {"formula": "W2C", "space_group": "Pbcn", "lattice_lengths_A": [4.705, 6.063, 5.194], "face": "(111)", "cells_in_the_ending": 1, "outer_planes_before_relaxing": "W₂, W₂ at 0.9 Å, WC₂ at 1.3 Å, WC₂ at 1.9 Å", "on_the_relaxed_bare_face": "each element's outermost atom lies at a depth of 0.0 Å for W and 0.8 Å for C", "note": "The lattice lengths are the unstrained crystal's, and the bare levels the strained film's.", "bare_work_function_eV": 4.47}, "fit": "1 cell of W₂C(111) on 4 of Ni₃Si(100), with [10-1] along [010], in 47.8 Å² and 112 atoms; the film is strained by +1.2% and −3.6% in the plane and +1.4% along its normal", "values": {"work_of_separation_J_per_m2": 5.28, "shortest_distance_across_A": 2.0, "contact_potential_eV": -0.57}, "standard_errors": {}, "definitions": {"work_of_separation_J_per_m2": "The energy to part the interface into two relaxed slabs, with the film still strained.", "shortest_distance_across_A": "The shortest distance between an atom of the substrate and one of the film.", "contact_potential_eV": "The film's work function less the substrate's, on the bare faces that join."}, "search": ["the learned potential PET-MAD, with D3's dispersion, relaxed 48 placings of 6 pairs of endings, and has a work of separation of 5.20 J/m² for this one", "Ni₃Si ends, before relaxing and in one cell of its face, in Ni₂, NiSi at 1.7 Å", "W₂C ends, before relaxing and in one cell of its face, in W₂, W₂ at 0.9 Å, WC₂ at 1.3 Å, WC₂ at 1.9 Å"], "other_endings": ["in the same DFT with W₂C ending in W, W₂ at 0.7 Å, WC₂ at 1.1 Å, WC₂ at 1.7 Å (the cut goes through a plane of W₂, and leaves it partly filled, with W), which ranks 0.52 J/m² behind: contact potential −0.80 eV and work of separation 4.71 J/m², with a bare work function of 4.24 eV for W₂C and C–Ni nearest across (its joined cell's furthest atom, of Ni, moved 0.67 Å)", "in the same DFT with W₂C ending in W₂, WC₂ at 0.5 Å, WC₂ at 1.2 Å, W₂ at 1.6 Å, which ranks 0.61 J/m² behind: contact potential −0.69 eV and work of separation 4.68 J/m², with a bare work function of 4.35 eV for W₂C and C–Ni nearest across (its joined cell's furthest atom, of Ni, moved 0.60 Å)"], "bonding": "shortest distance across 2.00 Å (C–Ni, the film's atom first); contacts within 1.17 times their covalent radii and 0.7 Å of both atoms' shortest: C–Ni 2.1 per nm² at 2.00 Å, W–Ni 35.5 per nm² at 2.29–3.16 Å", "structure": {"cell_A": [[-6.916, 0.0, 0.0], [-3.458, -6.916, 0.0], [0.0, 0.0, 38.4]], "symbols": "Ni Si Ni Ni Ni Si Ni Ni Ni Si Ni Ni Ni Si Ni Ni Ni Si Ni Ni Ni Si Ni Ni Ni Si Ni Ni Ni Si Ni Ni Ni Si Ni Ni Ni Si Ni Ni Ni Si Ni Ni Ni Si Ni Ni Ni Si Ni Ni Ni Si Ni Ni Ni Si Ni Ni Ni Si Ni Ni W W C C W W C C W W W W W W C C W W C C W W W W W W C C W W C C W W W W W W C C W W C C W W W W", "substrate_atoms": 64, "positions_from_the_learned_potential_A": [[-5.19, -1.73, 6.79], [-6.92, -3.46, 6.92], [-6.92, -1.73, 8.54], [-5.19, -3.46, 8.54], [-5.19, -1.73, 10.27], [-6.91, -3.46, 10.28], [-6.92, -1.73, 11.99], [-5.19, -3.46, 11.99], [-5.19, -1.73, 13.72], [-6.92, -3.46, 13.72], [-6.92, -1.74, 15.48], [-5.18, -3.45, 15.47], [-5.08, -1.59, 17.15], [-6.92, -3.48, 17.09], [-6.87, -1.72, 18.69], [-5.23, -3.43, 18.72], [-1.73, -1.73, 6.79], [-3.46, -3.46, 6.92], [-3.46, -1.73, 8.54], [-1.73, -3.46, 8.54], [-1.73, -1.73, 10.27], [-3.46, -3.46, 10.28], [-3.46, -1.73, 11.99], [-1.73, -3.46, 11.99], [-1.73, -1.73, 13.72], [-3.46, -3.46, 13.72], [-3.45, -1.73, 15.4], [-1.74, -3.46, 15.49], [-1.81, -1.64, 17.16], [-3.49, -3.43, 17.17], [-3.48, -1.65, 19.0], [-8.63, -3.52, 18.65], [-5.19, -5.19, 6.79], [-6.92, -6.91, 6.92], [-6.92, -5.19, 8.54], [-5.19, -6.91, 8.54], [-5.19, -5.19, 10.27], [-6.91, -6.92, 10.28], [-6.92, -5.19, 11.99], [-1.73, 0.0, 11.99], [-5.19, -5.19, 13.72], [-3.46, 0.0, 13.72], [-6.92, -5.19, 15.41], [-5.19, -6.91, 15.41], [-5.26, -5.24, 17.16], [-6.89, -6.87, 17.28], [-6.88, -5.19, 19.02], [-5.13, -6.89, 19.05], [-8.64, -5.19, 6.79], [-3.46, -6.91, 6.92], [-3.46, -5.19, 8.54], [-8.65, -6.91, 8.54], [-8.65, -5.19, 10.27], [-10.37, -6.92, 10.28], [-3.46, -5.19, 11.99], [-5.19, 0.0, 11.99], [-8.64, -5.19, 13.72], [0.0, 0.0, 13.72], [-3.46, -5.18, 15.47], [-5.19, -0.0, 15.37], [-8.59, -5.34, 17.16], [-6.92, -0.03, 17.11], [-3.48, -5.25, 18.73], [-8.67, -6.86, 19.16], [-3.81, -4.08, 31.53], [-6.15, -6.05, 31.33], [-2.41, -2.56, 31.48], [-4.1, -6.17, 31.61], [-9.04, -6.28, 30.92], [-0.97, -1.24, 30.79], [-7.56, -4.78, 30.73], [-5.81, -1.44, 30.78], [-3.77, -1.44, 30.35], [-6.05, -3.4, 30.16], [-2.0, -3.69, 29.64], [-4.31, -5.6, 29.37], [-7.17, -5.85, 28.77], [-5.97, -0.85, 28.56], [-5.68, -4.42, 28.35], [-3.91, -1.0, 28.31], [-1.84, -1.11, 28.11], [-4.22, -3.03, 27.78], [-3.87, -6.58, 27.53], [-2.15, -3.13, 27.57], [-7.01, -3.24, 27.29], [-9.29, -5.15, 27.09], [-5.29, -5.44, 26.52], [-4.02, -0.39, 26.3], [-6.92, -0.68, 25.74], [-2.3, -2.59, 25.53], [-8.88, -6.2, 25.26], [-7.16, -2.73, 25.27], [-5.09, -2.83, 25.05], [-7.46, -4.75, 24.7], [-3.66, -1.37, 24.5], [-5.38, -4.83, 24.48], [-3.32, -5.01, 24.25], [-5.62, -6.87, 24.02], [-5.07, -0.31, 23.39], [-7.26, -2.1, 23.27], [-3.24, -2.43, 22.78], [-5.56, -4.36, 22.43], [-1.77, -0.95, 22.27], [-3.45, -4.49, 22.27], [-8.26, -4.68, 21.94], [-3.73, -6.47, 21.61], [-6.89, -3.21, 21.41], [-8.65, -6.63, 21.16], [-6.6, -6.75, 21.14], [-5.42, -1.83, 20.92], [-1.41, -2.05, 20.58], [-3.53, -3.67, 20.43]], "relaxed_positions_A": [[-5.19, -1.73, 6.79], [-6.92, -3.46, 6.92], [-6.92, -1.73, 8.54], [-5.19, -3.46, 8.54], [-5.19, -1.73, 10.27], [-6.91, -3.46, 10.28], [-6.92, -1.73, 11.99], [-5.19, -3.46, 11.99], [-5.19, -1.73, 13.72], [-6.92, -3.46, 13.72], [-6.92, -1.74, 15.5], [-5.18, -3.43, 15.48], [-5.04, -1.55, 17.18], [-6.92, -3.48, 17.11], [-6.85, -1.69, 18.69], [-5.22, -3.41, 18.72], [-1.73, -1.73, 6.79], [-3.46, -3.46, 6.92], [-3.46, -1.73, 8.54], [-1.73, -3.46, 8.54], [-1.73, -1.73, 10.27], [-3.46, -3.46, 10.28], [-3.46, -1.73, 11.99], [-1.73, -3.46, 11.99], [-1.73, -1.73, 13.72], [-3.46, -3.46, 13.72], [-3.45, -1.72, 15.4], [-1.74, -3.46, 15.51], [-1.84, -1.63, 17.19], [-3.49, -3.43, 17.18], [-3.48, -1.62, 19.08], [-8.63, -3.53, 18.66], [-5.19, -5.19, 6.79], [-6.92, -6.91, 6.92], [-6.92, -5.19, 8.54], [-5.19, -6.91, 8.54], [-5.19, -5.19, 10.27], [-6.91, -6.92, 10.28], [-6.92, -5.19, 11.99], [-1.73, 0.0, 11.99], [-5.19, -5.19, 13.72], [-3.46, 0.0, 13.72], [-6.92, -5.19, 15.41], [-5.19, -6.91, 15.42], [-5.28, -5.24, 17.16], [-6.88, -6.85, 17.35], [-6.84, -5.15, 19.14], [-5.12, -6.88, 19.1], [-8.64, -5.19, 6.79], [-3.46, -6.91, 6.92], [-3.46, -5.19, 8.54], [-8.65, -6.91, 8.54], [-8.65, -5.19, 10.27], [-10.37, -6.92, 10.28], [-3.46, -5.19, 11.99], [-5.19, 0.0, 11.99], [-8.64, -5.19, 13.72], [0.0, 0.0, 13.72], [-3.46, -5.16, 15.48], [-5.2, -0.0, 15.38], [-8.57, -5.35, 17.17], [-6.93, -0.02, 17.1], [-3.5, -5.25, 18.72], [-8.67, -6.78, 19.24], [-3.81, -4.1, 31.56], [-6.14, -6.08, 31.36], [-2.41, -2.59, 31.51], [-4.1, -6.19, 31.64], [-9.04, -6.31, 30.94], [-0.97, -1.27, 30.82], [-7.56, -4.81, 30.75], [-5.8, -1.47, 30.81], [-3.77, -1.47, 30.37], [-6.05, -3.43, 30.19], [-1.99, -3.71, 29.66], [-4.31, -5.63, 29.4], [-7.17, -5.88, 28.8], [-5.97, -0.88, 28.59], [-5.68, -4.45, 28.37], [-3.91, -1.02, 28.34], [-1.84, -1.14, 28.14], [-4.22, -3.05, 27.81], [-3.87, -6.61, 27.56], [-2.15, -3.15, 27.6], [-7.0, -3.26, 27.32], [-9.29, -5.17, 27.12], [-5.29, -5.47, 26.55], [-4.02, -0.42, 26.33], [-6.91, -0.71, 25.77], [-2.28, -2.63, 25.56], [-8.88, -6.22, 25.29], [-7.15, -2.76, 25.3], [-5.08, -2.87, 25.11], [-7.44, -4.78, 24.75], [-3.64, -1.4, 24.53], [-5.37, -4.87, 24.51], [-3.3, -5.02, 24.26], [-5.59, -6.91, 24.04], [-5.07, -0.36, 23.45], [-7.24, -2.15, 23.28], [-3.22, -2.46, 22.81], [-5.55, -4.38, 22.49], [-1.75, -0.99, 22.28], [-3.45, -4.5, 22.28], [-8.26, -4.71, 21.93], [-3.72, -6.49, 21.67], [-6.87, -3.22, 21.45], [-8.64, -6.67, 21.24], [-6.59, -6.76, 21.16], [-5.4, -1.86, 20.92], [-1.39, -2.08, 20.59], [-3.51, -3.71, 20.41]], "largest_force_eV_per_A": 0.055}, "run_times": ["structure search with the learned potential PET-MAD and D3 (112 atoms): 202 s on 16 vCPUs (Intel Xeon).", "r²SCAN+rVV10 relaxation of a slab in our DFT code, 7 runs (48 to 112 atoms): 86 to 377 s each on 16 vCPUs (AMD EPYC, Intel Xeon).", "r²SCAN+rVV10 single point of a slab in our DFT code, 7 runs (48 to 112 atoms): 35 to 662 s each on 16 vCPUs (AMD EPYC, Intel Xeon)."]}